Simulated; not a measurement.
{"formula": "Mg6RhZn", "space_group": "I4/mmm", "property": "orbital make-up of the electronic states", "method": {"name": "r²SCAN, with Löwdin's projections of the states", "program": "our DFT code", "known_error": "In our tests on 61 crystals, our DFT code and VASP agreed within 0.05 eV on a centre and 1 point on a share nine times in ten, but another choice of orbitals often changes a share by 10 to 60% of itself, and typically moves a centre by 0.1 eV, or by 0.3 for an early metal's d and 0.7 for a metal's p."}, "notes": ["Our DFT code projects the states on free atoms' orbitals, made orthogonal by Löwdin's method, and our own script averages over energy, so counts and shares are approximate.", "A shell's centre is the mean energy of the middle 80% of its filled states, over all its element's atoms, and its marks are the means around their 10% and 90% points. Its count includes its share of the bonds, so a formally empty shell has one too.", "In our tests against measurement (in arXiv:1505.05245 and arXiv:2007.11150), r²SCAN put the d states of Zn and Cd 1.6 to 3.2 eV too high.", "Energies are from the Fermi level, and states are counted down to −12 eV, or −17 for Zn 3d. A shell may have gaps between its marks, so its centre is a mean and needn't be a level. Weight in a distant band can pull a mark far out, and the centre too.", "Densities of states are of both spins, and are converged to about 5%, except beside narrow peaks and in dips. Those at the Fermi level are averaged over about 0.1 eV, so beside a steep edge they take in its tail."], "caution": "Some of these results are doubtful; see the notes after them.", "values": {"filled_shells": {"Rh 4d": {"electrons_per_atom": 9.0, "centre_eV": -2.2, "lower_mark_eV": -3.3, "upper_mark_eV": -1.1}, "Zn 3d": {"electrons_per_atom": 10.0, "centre_eV": -7.78, "lower_mark_eV": -7.8, "upper_mark_eV": -7.7}}, "states_at_the_fermi_level_per_eV_per_atom": 0.3, "mean_states_per_eV_per_atom_in_ranges_from_the_fermi_level": {"−1.5 to 0 eV": 0.42, "−0.3 to 0 eV": 0.34, "0 to 0.3 eV": 0.3, "0 to 1.5 eV": 0.33}, "shares_at_the_fermi_level_percent": {"Rh 4d": 15, "the rest": 84}, "states_at_the_fermi_level_per_eV_per_atom_of_its_element": {"Rh 4d": 0.37, "Zn 3d": 0.004}}, "structure": {"cell": {"a": 4.539, "c": 14.603}, "sites": [["Mg", "4e", 0, 0, 0.2446], ["Mg", "8g", 0, 0.5, 0.1043], ["Rh", "2a", 0, 0, 0], ["Zn", "2b", 0, 0, 0.5]], "relaxed_in": "r²SCAN", "starting_structure": "a calculated one from the Alexandria database"}, "ground_state": {"method": "r²SCAN", "program": "our DFT code", "energy_above_hull_meV_per_atom": 56, "magnetic_order": "none"}, "notes_on_the_results": {"notes": ["Within 1.5 eV of the Fermi level the density of states, per eV and atom and averaged over about 0.1 eV, is highest (0.65) at the lower end of that range. Within 1.5 eV of the Fermi level it is lowest (0.30) at +0.80 eV.", "The rest of the states lies in shells that aren't named, such as most elements' outer s, or in no orbital, as between the atoms. At the Fermi level it is so large that the named shells are a poor description. Most metals' empty p shells aren't projected on, so their neighbours' counts and shares take in part of that weight."]}, "run_times": {"this_property": ["Our DFT code, r²SCAN single point with density of states (8 atoms, 8×8×8 k-mesh, 15×15×15 k-mesh for the density of states): 16 s on 16 vCPUs (AMD EPYC)."]}}